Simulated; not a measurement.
{"formula": "Ti3Rh2In3", "space_group": "P-62m", "property": "plasma frequency and Fermi velocity", "method": {"name": "r²SCAN", "program": "The DFT code and BoltzTraP2 26.3.1", "known_error": "In our tests on 28 metals, its plasma frequencies missed the measured ones by 13% in the median and were mostly too high, most of all in the magnets Fe and FeSn, at 1.7 and 2.6 times the measured."}, "notes": ["BoltzTraP2 interpolated the bands from 814 irreducible k-points. The sums over the Fermi surface are at 300 K, without spin–orbit coupling. The plasma frequency is Drude's, unscreened. All electrons are taken to have one mean free path λ, which isn't calculated. Correlations that make electrons heavier are left out."], "structure": {"cell": {"a": 7.277, "c": 3.07}, "sites": [["Ti", "3f", 0.4189, 0, 0], ["Rh", "2d", "1/3", "2/3", 0.5], ["In", "3g", 0.7634, 0, 0.5]], "relaxed_in": "r²SCAN", "starting_structure": "a calculated one from the Materials Project"}, "values": {"plasma_frequency_eV": 2.49, "rms_fermi_velocity_1e5_m_per_s": 3.22, "resistivity_times_mean_free_path_1e-16_ohm_m2": 27.8, "lowest_plasma_frequency_eV": 1.77, "highest_plasma_frequency_eV": 3.51, "resistivity_times_mean_free_path_along_best_axis_1e-16_ohm_m2": 15.4, "resistivity_times_mean_free_path_along_worst_axis_1e-16_ohm_m2": 46.2}, "ground_state": {"method": "r²SCAN", "program": "dft", "energy_above_hull_meV_per_atom": 0, "magnetic_order": "none"}, "notes_on_the_results": {"notes": ["The plasma frequency is 1.77 eV in the ab plane and 3.51 along c, with a root mean square of 2.49.", "The resistivity times λ is 46.2 × 10⁻¹⁶ Ω m² in the ab plane and 15.4 along c, with a harmonic mean of 27.8."]}, "run_times": {"this_property": ["r²SCAN single point with band energies, 2 runs (8 atoms, 468 k-points): 16 s (bands at 64 k-points) and 20 s (bands at 132 k-points) on 4 vCPUs (AMD EPYC).", "r²SCAN single point with band energies, 5 runs (8 atoms, 468 k-points): from 12 s (bands at 320 k-points) to 43 s (bands at 814 k-points) on 16 vCPUs, summing to 2.0 min.", "BoltzTraP2, band interpolation and Boltzmann transport, 4 runs (8 atoms, 5 bands): from 4 s (64 irreducible k-points) to 10 s (814 irreducible k-points) on 4 vCPUs (AMD EPYC), summing to 22 s.", "Together these used 36 vCPU-minutes."]}}